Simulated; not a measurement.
{"formula": "YTaCo2Sb2", "space_group": "Pmn2_1", "property": "Bader charges", "method": {"name": "r²SCAN, with Bader's analysis of the density", "program": "our DFT code", "known_error": "In our tests on over 100 crystals, our DFT code's and VASP's mean charges of an element differed by 0.01 e in the median, and by about 0.3 e at most, in perchlorates, where our DFT code's match a calculation with all the electrons."}, "notes": ["Sites are numbered by element in the order of the structure's list, and are given only where an element's atoms differ by 0.05 e or more.", "A Bader charge is not an oxidation state: in a salt it's usually smaller, and in an alloy it also counts how the atoms share the space.", "Our own script averages the atoms' charges, and gives any maximum of the density on a bond between two like atoms of a non-metal or metalloid to those atoms.", "The values leave out spin–orbit coupling.", "The remaining notes are on the crystal's structure and ground state.", "r²SCAN puts the magnetic metals Cr, Fe and Co too low in energy beside many of their compounds, so one that has been made can seem unstable, most of all where that element is among its competing phases."], "caution": "The crystal's structure or ground state is in some doubt; see the notes after the results.", "structure": {"cell": {"a": 4.288, "b": 8.696, "c": 6.112}, "sites": [["Y", "2a", 0, 0.121, 0], ["Ta", "2a", 0, 0.6199, 0.0133], ["Co", "2a", 0, 0.3911, 0.2719], ["Co", "2a", 0, 0.8445, 0.2309], ["Sb", "2a", 0, 0.1381, 0.4995], ["Sb", "2a", 0, 0.6217, 0.5173]], "relaxed_in": "r²SCAN", "starting_structure": "a calculated one from the Open Quantum Materials Database"}, "values": {"mean_charges_e": {"Y": 1.57, "Ta": 1.25, "Co": -0.84, "Sb": -0.57}, "charges_of_unlike_sites_e": {"Sb1": -0.7, "Sb2": -0.45}, "mean_basin_volumes_Å3": {"Y": 15.0, "Ta": 15.8, "Co": 15.6, "Sb": 25.9}}, "ground_state": {"method": "r²SCAN", "program": "our DFT code", "energy_above_hull_meV_per_atom": 86, "magnetic_order": "none"}, "notes_on_the_results": {"notes": ["The remaining notes are on the crystal's structure and ground state.", "Without spin–orbit coupling, a narrow gap in r²SCAN of a compound of Sb, Te, Hg or Tl can be too wide as well as too narrow."]}, "run_times": {"this_property": ["Our DFT code, r²SCAN single point with Bader charges (12 atoms, 180 k-points): 98 s on 4 vCPUs (AMD EPYC)."]}}